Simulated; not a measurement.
{"formula": "InV2O5", "space_group": "Cmcm", "property": "a calculation that gave no result", "of": {"calculation": "magnetocrystalline anisotropy", "settings": {"functional": "r2SCAN", "self-consistent": false}}, "method": {"name": "magnetocrystalline anisotropy, for the crystal as relaxed in r²SCAN+U (U = 1 eV on V)", "program": "dft"}, "notes": ["The remaining notes are on the crystal's structure and ground state.", "r²SCAN+U can choose the wrong magnetic order, or give one to a crystal that really has none.", "A U can give moments to a compound with one d electron that really has none, as it does the metal SrVO₃, and VO₂, whose ions really pair."], "caution": "The crystal's structure or ground state is in some doubt; see the notes after the results.", "structure": {"cell": {"a": 3.654, "b": 10.014, "c": 10.604}, "sites": [["In", "4c", 0, 0.1879, 0.25], ["V", "8f", 0, 0.132, 0.5573], ["O", "4c", 0, 0.7869, 0.25], ["O", "8f", 0, 0.0456, 0.1071], ["O", "8f", 0, 0.3161, 0.0589]], "relaxed_in": "r²SCAN+U (U = 1 eV on V)", "starting_structure": "a calculated one from the Alexandria database"}, "ground_state": {"method": "r²SCAN+U", "program": "dft", "energy_above_hull_meV_per_atom": 50, "magnetic_order": "ferromagnetic", "kind_of_order_is_decided_in_this_method": false}, "notes_on_the_results": {"notes": ["The anisotropy is not settled, since the spins' response to spin–orbit coupling comes out unstable. An unstable response may be the method's fault, or the calculated collinear order may be no minimum.", "The remaining notes are on the crystal's structure and ground state.", "The magnetic order is undecided, since the lowest states are too close to rank with confidence.", "The crystal comes out as a metal with its U, which suits insulators: a U favours moments, and an order of charges or orbitals that would open a gap can be missed."]}, "run_times": {"this_calculation": ["r²SCAN single point with force-theorem magnetic anisotropy, stopped by an error, 3 runs (16 atoms, 192 k-points, spin-polarised): 41 to 68 s each on 16 vCPUs (AMD EPYC), summing to 2.7 min."]}}